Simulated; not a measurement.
{"formula": "Zn2MoO4(TeO3)", "space_group": "P2_1", "property": "relaxed structure and ground state", "method": {"name": "HSEsol", "program": "dft", "in_general": "The crystal is relaxed with density functional theory in a plane-wave PAW code, using HSEsol, a hybrid of PBEsol with a quarter of exact exchange at short range, with spin. DFT starts from a learned potential's guess (PET-MAD or PET-OMat) where that lies near the starting structure, and from the starting structure too where the guess goes far. A few collinear magnetic orders are tried wherever a moment survives, and the relaxation keeps the starting symmetry unless such an order lowers it. All this is at 0 K, for perfectly ordered crystals, without zero-point energy, spin–orbit coupling, a Hubbard U or long-range dispersion forces. Here r²SCAN relaxes each crystal first and searches its magnetic orders. HSEsol then relaxes it again on a coarser k-mesh, and its energy is corrected to the usual mesh by the change that r²SCAN shows between the two. In HSE06, where we tested it, that leaves an error of about 2 meV per atom in an insulator, and up to 20 in a metal. Where both functionals give a crystal no moments and a gap of over 0.15 eV, and r²SCAN shows that the coarser mesh displaces its structure, that is corrected in the same way.", "caveats": ["HSEsol keeps HSE06's screening length, which HSE06's authors chose partly by its agreement with 13 solids' measured band gaps, and this crystal may have been among them."]}, "structure": {"cell": {"a": 5.125, "b": 8.421, "c": 7.211, "beta": 100.15}, "sites": [["Zn", "2a", 0.0229, 0, 0.2583], ["Zn", "2a", 0.4458, 0.1738, 0.9837], ["Mo", "2a", 0.4193, 0.6708, 0.4838], ["Te", "2a", 0.0091, 0.8855, 0.8549], ["O", "2a", 0.1892, 0.345, 0.9556], ["O", "2a", 0.2049, 0.6971, 0.8698], ["O", "2a", 0.2153, 0.5245, 0.5506], ["O", "2a", 0.2464, 0.8487, 0.4464], ["O", "2a", 0.2477, 0.9892, 0.0443], ["O", "2a", 0.2905, 0.1932, 0.3425], ["O", "2a", 0.501, 0.1103, 0.7316]], "relaxed_in": "HSEsol", "starting_structure": "a measured one from the Crystallography Open Database", "before_relaxation": {"space_group": "P2_1", "cell": {"a": 5.178, "b": 8.409, "c": 7.241, "beta": 99.35}, "sites": [["Zn", "2a", 0.022, 0, 0.2605], ["Zn", "2a", 0.4488, 0.1796, 0.9894], ["Mo", "2a", 0.4222, 0.6718, 0.4842], ["Te", "2a", 0.0161, 0.8909, 0.855], ["O", "2a", 0.1885, 0.3497, 0.9567], ["O", "2a", 0.2038, 0.6986, 0.8655], ["O", "2a", 0.2233, 0.5185, 0.551], ["O", "2a", 0.2439, 0.848, 0.4499], ["O", "2a", 0.2551, 0.9883, 0.0461], ["O", "2a", 0.2916, 0.1963, 0.3427], ["O", "2a", 0.4939, 0.1125, 0.7319]]}}, "values": {"volume_Å3_per_atom": 13.93, "density_g_per_cm3": 5.05, "formation_energy_eV_per_atom": -1.605, "band_gap_eV": 4.82, "least_direct_gap_eV": 4.82, "magnetic_order": "none"}, "measured": ["Measured at 293 K: a = 5.178 Å, b = 8.409 Å, c = 7.241 Å and β = 99.35° (Nguyen et al., Inorganic Chemistry, 2011; COD 4325287). The relaxed volume is 1.5% smaller. In the measured cell, the relaxed fractional coordinates put every atom within 0.08 Å of its measured place."], "notes_on_the_results": {"notes": ["Relaxed Zn₂MoO₄(TeO₃): space group P2_1, 22 atoms in the primitive cell, 13.93 Å³ per atom, 5.05 g/cm³", "Neighbours: Zn1 has 6 O at 2.01 to 2.16 Å [ZnO₆ octahedron, angles 74 to 105°]. Zn2 has 4 O at 1.92 to 1.96 Å [ZnO₄ tetrahedron, angles 99 to 122°]. Mo has 4 O (2 at 1.74, 1 at 1.75 and 1 at 1.78 Å) [MoO₄ tetrahedron]. Te has 3 O (2 at 1.87 and 1 at 1.88 Å) [TeO₃ trigonal pyramid]. O1, O2 and O5 have 1 Te at 1.87 to 1.88 Å and 2 Zn at 1.92 to 2.16 Å. O3, O4, O6 and O7 have 1 Mo at 1.74 to 1.78 Å and 1 Zn at 1.96 to 2.15 Å (Mo–O–Zn 122 to 148°). The shortest Zn–Mo distance is 3.44 Å and Zn–Zn 3.50 Å.", "Formation energy: −1.605 eV per atom, from hcp Zn (space group P6_3/mmc), bcc Mo (space group Im-3m), trigonal Te (space group P3_121) and O₂ molecules.", "Magnetism: no moments.", "r²SCAN had relaxed the crystal to 14.18 Å³ per atom.", "Band gap (HSEsol): 4.82 eV, direct, at Γ. On this structure r²SCAN's gap is 3.90 eV, and direct."]}, "run_times": {"this_calculation": ["The learned potential PET-MAD, first guess at the structure, which DFT may not use (22 atoms): 12 s on 4 vCPUs (AMD EPYC).", "r²SCAN single point, 2 runs (22 atoms): 20 s (12 k-points) and 31 s (36 k-points, spin-polarised) on 4 vCPUs.", "r²SCAN single point, 2 runs (22 atoms): 14 s (120 k-points) and 32 s (144 k-points) on 16 vCPUs.", "r²SCAN relaxation (22 atoms, 36 k-points, 7 steps): 17 s on 16 vCPUs (AMD EPYC).", "HSEsol relaxation (22 atoms, 12 k-points, 7 steps): 4.0 min on 16 vCPUs (AMD EPYC).", "r²SCAN single point with band energies (22 atoms, 36 k-points, bands at 100 k-points): 27 s on 16 vCPUs (AMD EPYC).", "r²SCAN single point with band energies (22 atoms, 36 k-points, bands at 6 k-points): 45 s on 4 vCPUs (Intel Xeon).", "HSEsol single point (22 atoms, 20 k-points): 38 s on 16 vCPUs (AMD EPYC).", "Together these used 1.8 vCPU-hours."]}}